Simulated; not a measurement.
{"formula": "Ba4Ti11O26", "space_group": "P1", "property": "Raman spectrum", "method": {"name": "harmonic modes at Γ, from force constants, Born charges and Raman tensors by perturbation theory in r²SCAN, with Placzek's formula for a powder's areas at 532 nm and 300 K, off resonance", "program": "The DFT code, with our own scripts for the modes, their symmetries and their areas", "known_error": "In our tests on 40 insulators, half of 110 measured Raman lines were met within 1.4%, and nine in ten within 7%; the line of largest area was the one that is measured strongest in 8 of 10 crystals (whose spectra we took from memory), and no efficiency was set against a measured one."}, "notes": ["Strongest means of largest area. Widths aren't calculated, and a narrow line may stand taller.", "Only a few kinds of bond are examined in naming a mode's motion, so it may also stretch others.", "Stability away from Γ wasn't calculated.", "The remaining notes are on the crystal's structure and ground state.", "In a wide-gap oxide of Ti, V, Nb, Ta, Mo or W, the gap in r²SCAN is typically 0 to 15% below the measured edge of absorption, by our tests."], "caution": "Some of these results are doubtful; see the notes after them.", "values": {"lines_allowed_by_symmetry": 120, "strongest_line_cm-1": 910, "strongest_line_percent_of_area": 4, "strongest_line_efficiency_1e-9_per_cm_per_sr": 120, "total_efficiency_1e-9_per_cm_per_sr": 2800, "lines": [{"frequency_cm-1": 60, "symmetry": "A", "area_percent_of_strongest": 9, "kinetic_energy_and_motion": "Ba 88%"}, {"frequency_cm-1": 62, "symmetry": "A", "area_percent_of_strongest": 5, "kinetic_energy_and_motion": "Ba 93%"}, {"frequency_cm-1": 73, "symmetry": "A", "area_percent_of_strongest": 17, "kinetic_energy_and_motion": "Ba 94%"}, {"frequency_cm-1": 74, "symmetry": "A", "area_percent_of_strongest": 24, "kinetic_energy_and_motion": "Ba 91%"}, {"frequency_cm-1": 78, "symmetry": "A", "area_percent_of_strongest": 6, "kinetic_energy_and_motion": "Ba 88%"}, {"frequency_cm-1": 82, "symmetry": "A", "area_percent_of_strongest": 7, "kinetic_energy_and_motion": "Ba 89%"}, {"frequency_cm-1": 87, "symmetry": "A", "area_percent_of_strongest": 1, "kinetic_energy_and_motion": "Ba 91%"}, {"frequency_cm-1": 92, "symmetry": "A", "area_percent_of_strongest": 27, "kinetic_energy_and_motion": "Ba 59%, Ti 21%, O 20%"}, {"frequency_cm-1": 95, "symmetry": "A", "area_percent_of_strongest": 68, "kinetic_energy_and_motion": "Ti 85%"}, {"frequency_cm-1": 110, "symmetry": "A", "area_percent_of_strongest": 26, "kinetic_energy_and_motion": "Ba 40%, Ti 36%, O 24%"}, {"frequency_cm-1": 114, "symmetry": "A", "area_percent_of_strongest": 16, "kinetic_energy_and_motion": "Ba 53%, Ti 31%, O 17%"}, {"frequency_cm-1": 118, "symmetry": "A", "area_percent_of_strongest": 17, "kinetic_energy_and_motion": "Ba 69%, Ti 18%"}, {"frequency_cm-1": 124, "symmetry": "A", "area_percent_of_strongest": 44, "kinetic_energy_and_motion": "Ti 43%, Ba 36%, O 22%"}, {"frequency_cm-1": 124, "symmetry": "A", "area_percent_of_strongest": 29, "kinetic_energy_and_motion": "Ti 41%, Ba 35%, O 24%"}, {"frequency_cm-1": 125, "symmetry": "A", "area_percent_of_strongest": 36, "kinetic_energy_and_motion": "Ba 56%, Ti 27%, O 17%"}, {"frequency_cm-1": 134, "symmetry": "A", "area_percent_of_strongest": 17, "kinetic_energy_and_motion": "Ti 62%, O 28%"}, {"frequency_cm-1": 139, "symmetry": "A", "area_percent_of_strongest": 37, "kinetic_energy_and_motion": "Ti 58%, O 36%"}, {"frequency_cm-1": 154, "symmetry": "A", "area_percent_of_strongest": 71, "kinetic_energy_and_motion": "Ti 72%, O 23%"}, {"frequency_cm-1": 159, "symmetry": "A", "area_percent_of_strongest": 21, "kinetic_energy_and_motion": "O 46%, Ti 46%"}, {"frequency_cm-1": 163, "symmetry": "A", "area_percent_of_strongest": 12, "kinetic_energy_and_motion": "Ti 71%, O 24%"}, {"frequency_cm-1": 168, "symmetry": "A", "area_percent_of_strongest": 34, "kinetic_energy_and_motion": "Ti 57%, O 37%"}, {"frequency_cm-1": 173, "symmetry": "A", "area_percent_of_strongest": 12, "kinetic_energy_and_motion": "Ti 52%, O 47%"}, {"frequency_cm-1": 177, "symmetry": "A", "area_percent_of_strongest": 11, "kinetic_energy_and_motion": "O 56%, Ti 42%"}, {"frequency_cm-1": 178, "symmetry": "A", "area_percent_of_strongest": 4, "kinetic_energy_and_motion": "Ti 54%, O 45%"}, {"frequency_cm-1": 189, "symmetry": "A", "area_percent_of_strongest": 24, "kinetic_energy_and_motion": "O 68%, Ti 31%"}, {"frequency_cm-1": 192, "symmetry": "A", "area_percent_of_strongest": 43, "kinetic_energy_and_motion": "O 54%, Ti 43%"}, {"frequency_cm-1": 195, "symmetry": "A", "area_percent_of_strongest": 56, "kinetic_energy_and_motion": "Ti 56%, O 42%"}, {"frequency_cm-1": 202, "symmetry": "A", "area_percent_of_strongest": 52, "kinetic_energy_and_motion": "O 64%, Ti 34%"}, {"frequency_cm-1": 207, "symmetry": "A", "area_percent_of_strongest": 25, "kinetic_energy_and_motion": "O 58%, Ti 38%"}, {"frequency_cm-1": 208, "symmetry": "A", "area_percent_of_strongest": 42, "kinetic_energy_and_motion": "Ti 67%, O 32%"}, {"frequency_cm-1": 211, "symmetry": "A", "area_percent_of_strongest": 17, "kinetic_energy_and_motion": "O 58%, Ti 41%"}, {"frequency_cm-1": 221, "symmetry": "A", "area_percent_of_strongest": 24, "kinetic_energy_and_motion": "O 59%, Ti 36%"}, {"frequency_cm-1": 226, "symmetry": "A", "area_percent_of_strongest": 17, "kinetic_energy_and_motion": "O 77%, Ti 23%"}, {"frequency_cm-1": 232, "symmetry": "A", "area_percent_of_strongest": 19, "kinetic_energy_and_motion": "O 72%, Ti 27%"}, {"frequency_cm-1": 232, "symmetry": "A", "area_percent_of_strongest": 15, "kinetic_energy_and_motion": "O 57%, Ti 42%"}, {"frequency_cm-1": 236, "symmetry": "A", "area_percent_of_strongest": 8, "kinetic_energy_and_motion": "O 79%, Ti 19%"}, {"frequency_cm-1": 241, "symmetry": "A", "area_percent_of_strongest": 10, "kinetic_energy_and_motion": "O 78%, Ti 21%"}, {"frequency_cm-1": 244, "symmetry": "A", "area_percent_of_strongest": 6, "kinetic_energy_and_motion": "O 69%, Ti 29%"}, {"frequency_cm-1": 253, "symmetry": "A", "area_percent_of_strongest": 9, "kinetic_energy_and_motion": "O 70%, Ti 28%"}, {"frequency_cm-1": 256, "symmetry": "A", "area_percent_of_strongest": 12, "kinetic_energy_and_motion": "O 55%, Ti 44%"}, {"frequency_cm-1": 257, "symmetry": "A", "area_percent_of_strongest": 21, "kinetic_energy_and_motion": "O 76%, Ti 23%"}, {"frequency_cm-1": 259, "symmetry": "A", "area_percent_of_strongest": 15, "kinetic_energy_and_motion": "O 66%, Ti 33%"}, {"frequency_cm-1": 263, "symmetry": "A", "area_percent_of_strongest": 20, "kinetic_energy_and_motion": "O 66%, Ti 32%"}, {"frequency_cm-1": 264, "symmetry": "A", "area_percent_of_strongest": 20, "kinetic_energy_and_motion": "O 66%, Ti 32%"}, {"frequency_cm-1": 270, "symmetry": "A", "area_percent_of_strongest": 33, "kinetic_energy_and_motion": "O 65%, Ti 34%"}, {"frequency_cm-1": 273, "symmetry": "A", "area_percent_of_strongest": 64, "kinetic_energy_and_motion": "O 83%, Ti 16%"}, {"frequency_cm-1": 276, "symmetry": "A", "area_percent_of_strongest": 16, "kinetic_energy_and_motion": "O 76%, Ti 23%"}, {"frequency_cm-1": 281, "symmetry": "A", "area_percent_of_strongest": 27, "kinetic_energy_and_motion": "O 69%, Ti 31%"}, {"frequency_cm-1": 285, "symmetry": "A", "area_percent_of_strongest": 20, "kinetic_energy_and_motion": "O 63%, Ti 36%"}, {"frequency_cm-1": 287, "symmetry": "A", "area_percent_of_strongest": 21, "kinetic_energy_and_motion": "O 59%, Ti 40%"}, {"frequency_cm-1": 289, "symmetry": "A", "area_percent_of_strongest": 32, "kinetic_energy_and_motion": "O 79%, Ti 20%"}, {"frequency_cm-1": 290, "symmetry": "A", "area_percent_of_strongest": 21, "kinetic_energy_and_motion": "O 68%, Ti 31%"}, {"frequency_cm-1": 292, "symmetry": "A", "area_percent_of_strongest": 21, "kinetic_energy_and_motion": "O 58%, Ti 42%"}, {"frequency_cm-1": 302, "symmetry": "A", "area_percent_of_strongest": 10, "kinetic_energy_and_motion": "O 93%"}, {"frequency_cm-1": 304, "symmetry": "A", "area_percent_of_strongest": 26, "kinetic_energy_and_motion": "O 73%, Ti 27%"}, {"frequency_cm-1": 313, "symmetry": "A", "area_percent_of_strongest": 18, "kinetic_energy_and_motion": "O 88%"}, {"frequency_cm-1": 316, "symmetry": "A", "area_percent_of_strongest": 8, "kinetic_energy_and_motion": "O 79%, Ti 21%"}, {"frequency_cm-1": 318, "symmetry": "A", "area_percent_of_strongest": 3, "kinetic_energy_and_motion": "O 78%, Ti 22%"}, {"frequency_cm-1": 321, "symmetry": "A", "area_percent_of_strongest": 8, "kinetic_energy_and_motion": "O 72%, Ti 28%"}, {"frequency_cm-1": 332, "symmetry": "A", "area_percent_of_strongest": 12, "kinetic_energy_and_motion": "O 52%, Ti 48%"}, {"frequency_cm-1": 334, "symmetry": "A", "area_percent_of_strongest": 14, "kinetic_energy_and_motion": "O 80%, Ti 20%"}, {"frequency_cm-1": 336, "symmetry": "A", "area_percent_of_strongest": 12, "kinetic_energy_and_motion": "O 75%, Ti 25%"}, {"frequency_cm-1": 342, "symmetry": "A", "area_percent_of_strongest": 5, "kinetic_energy_and_motion": "O 74%, Ti 26%"}, {"frequency_cm-1": 348, "symmetry": "A", "area_percent_of_strongest": 19, "kinetic_energy_and_motion": "O 79%, Ti 21%"}, {"frequency_cm-1": 353, "symmetry": "A", "area_percent_of_strongest": 28, "kinetic_energy_and_motion": "O 74%, Ti 26%"}, {"frequency_cm-1": 357, "symmetry": "A", "area_percent_of_strongest": 15, "kinetic_energy_and_motion": "O 72%, Ti 28%"}, {"frequency_cm-1": 359, "symmetry": "A", "area_percent_of_strongest": 14, "kinetic_energy_and_motion": "O 83%, Ti 16%"}, {"frequency_cm-1": 362, "symmetry": "A", "area_percent_of_strongest": 28, "kinetic_energy_and_motion": "O 56%, Ti 43%"}, {"frequency_cm-1": 372, "symmetry": "A", "area_percent_of_strongest": 8, "kinetic_energy_and_motion": "O 75%, Ti 25%; stretches Ti–O"}, {"frequency_cm-1": 376, "symmetry": "A", "area_percent_of_strongest": 14, "kinetic_energy_and_motion": "O 75%, Ti 25%"}, {"frequency_cm-1": 379, "symmetry": "A", "area_percent_of_strongest": 23, "kinetic_energy_and_motion": "O 64%, Ti 36%"}, {"frequency_cm-1": 384, "symmetry": "A", "area_percent_of_strongest": 11, "kinetic_energy_and_motion": "O 80%, Ti 20%"}, {"frequency_cm-1": 392, "symmetry": "A", "area_percent_of_strongest": 8, "kinetic_energy_and_motion": "O 89%"}, {"frequency_cm-1": 393, "symmetry": "A", "area_percent_of_strongest": 6, "kinetic_energy_and_motion": "O 71%, Ti 29%"}, {"frequency_cm-1": 400, "symmetry": "A", "area_percent_of_strongest": 8, "kinetic_energy_and_motion": "O 88%"}, {"frequency_cm-1": 406, "symmetry": "A", "area_percent_of_strongest": 7, "kinetic_energy_and_motion": "O 89%; stretches Ti–O"}, {"frequency_cm-1": 409, "symmetry": "A", "area_percent_of_strongest": 16, "kinetic_energy_and_motion": "O 80%, Ti 20%; stretches Ti–O"}, {"frequency_cm-1": 415, "symmetry": "A", "area_percent_of_strongest": 15, "kinetic_energy_and_motion": "O 85%"}, {"frequency_cm-1": 429, "symmetry": "A", "area_percent_of_strongest": 56, "kinetic_energy_and_motion": "O 90%"}, {"frequency_cm-1": 432, "symmetry": "A", "area_percent_of_strongest": 20, "kinetic_energy_and_motion": "O 53%, Ti 46%"}, {"frequency_cm-1": 439, "symmetry": "A", "area_percent_of_strongest": 30, "kinetic_energy_and_motion": "O 73%, Ti 27%"}, {"frequency_cm-1": 440, "symmetry": "A", "area_percent_of_strongest": 17, "kinetic_energy_and_motion": "O 79%, Ti 21%"}, {"frequency_cm-1": 449, "symmetry": "A", "area_percent_of_strongest": 10, "kinetic_energy_and_motion": "O 83%, Ti 17%; stretches Ti–O"}, {"frequency_cm-1": 455, "symmetry": "A", "area_percent_of_strongest": 7, "kinetic_energy_and_motion": "O 85%, Ti 15%; stretches Ti–O"}, {"frequency_cm-1": 457, "symmetry": "A", "area_percent_of_strongest": 6, "kinetic_energy_and_motion": "O 76%, Ti 23%"}, {"frequency_cm-1": 476, "symmetry": "A", "area_percent_of_strongest": 10, "kinetic_energy_and_motion": "O 74%, Ti 26%"}, {"frequency_cm-1": 478, "symmetry": "A", "area_percent_of_strongest": 3, "kinetic_energy_and_motion": "O 70%, Ti 30%"}, {"frequency_cm-1": 480, "symmetry": "A", "area_percent_of_strongest": 4, "kinetic_energy_and_motion": "O 85%"}, {"frequency_cm-1": 487, "symmetry": "A", "area_percent_of_strongest": 3, "kinetic_energy_and_motion": "O 80%, Ti 20%; stretches Ti–O"}, {"frequency_cm-1": 490, "symmetry": "A", "area_percent_of_strongest": 5, "kinetic_energy_and_motion": "O 83%, Ti 17%"}, {"frequency_cm-1": 491, "symmetry": "A", "area_percent_of_strongest": 3, "kinetic_energy_and_motion": "O 72%, Ti 28%"}, {"frequency_cm-1": 494, "symmetry": "A", "area_percent_of_strongest": 4, "kinetic_energy_and_motion": "O 77%, Ti 23%"}, {"frequency_cm-1": 504, "symmetry": "A", "area_percent_of_strongest": 8, "kinetic_energy_and_motion": "O 76%, Ti 24%; stretches Ti–O"}, {"frequency_cm-1": 516, "symmetry": "A", "area_percent_of_strongest": 11, "kinetic_energy_and_motion": "O 61%, Ti 39%; stretches Ti–O"}, {"frequency_cm-1": 529, "symmetry": "A", "area_percent_of_strongest": 24, "kinetic_energy_and_motion": "O 80%, Ti 20%; stretches Ti–O"}, {"frequency_cm-1": 539, "symmetry": "A", "area_percent_of_strongest": 15, "kinetic_energy_and_motion": "O 95%; stretches Ti–O"}, {"frequency_cm-1": 543, "symmetry": "A", "area_percent_of_strongest": 6, "kinetic_energy_and_motion": "O 72%, Ti 28%; stretches Ti–O"}, {"frequency_cm-1": 554, "symmetry": "A", "area_percent_of_strongest": 21, "kinetic_energy_and_motion": "O 80%, Ti 20%; stretches Ti–O"}, {"frequency_cm-1": 559, "symmetry": "A", "area_percent_of_strongest": 3, "kinetic_energy_and_motion": "O 77%, Ti 23%; stretches Ti–O"}, {"frequency_cm-1": 572, "symmetry": "A", "area_percent_of_strongest": 18, "kinetic_energy_and_motion": "O 82%, Ti 18%; stretches Ti–O"}, {"frequency_cm-1": 577, "symmetry": "A", "area_percent_of_strongest": 17, "kinetic_energy_and_motion": "O 78%, Ti 22%; stretches Ti–O"}, {"frequency_cm-1": 580, "symmetry": "A", "area_percent_of_strongest": 38, "kinetic_energy_and_motion": "O 78%, Ti 22%; stretches Ti–O"}, {"frequency_cm-1": 585, "symmetry": "A", "area_percent_of_strongest": 74, "kinetic_energy_and_motion": "O 90%; stretches Ti–O"}, {"frequency_cm-1": 588, "symmetry": "A", "area_percent_of_strongest": 46, "kinetic_energy_and_motion": "O 84%, Ti 16%; stretches Ti–O"}, {"frequency_cm-1": 591, "symmetry": "A", "area_percent_of_strongest": 24, "kinetic_energy_and_motion": "O 72%, Ti 28%; stretches Ti–O"}, {"frequency_cm-1": 622, "symmetry": "A", "area_percent_of_strongest": 24, "kinetic_energy_and_motion": "O 71%, Ti 29%; stretches Ti–O"}, {"frequency_cm-1": 628, "symmetry": "A", "area_percent_of_strongest": 8, "kinetic_energy_and_motion": "O 74%, Ti 26%; stretches Ti–O"}, {"frequency_cm-1": 640, "symmetry": "A", "area_percent_of_strongest": 4, "kinetic_energy_and_motion": "O 87%; stretches Ti–O"}, {"frequency_cm-1": 675, "symmetry": "A", "area_percent_of_strongest": 5, "kinetic_energy_and_motion": "O 87%; stretches Ti–O"}, {"frequency_cm-1": 679, "symmetry": "A", "area_percent_of_strongest": 17, "kinetic_energy_and_motion": "O 90%; stretches Ti–O"}, {"frequency_cm-1": 707, "symmetry": "A", "area_percent_of_strongest": 7, "kinetic_energy_and_motion": "O 91%; stretches Ti–O"}, {"frequency_cm-1": 734, "symmetry": "A", "area_percent_of_strongest": 27, "kinetic_energy_and_motion": "O 83%, Ti 17%; stretches Ti–O"}, {"frequency_cm-1": 749, "symmetry": "A", "area_percent_of_strongest": 6, "kinetic_energy_and_motion": "O 94%; stretches Ti–O"}, {"frequency_cm-1": 761, "symmetry": "A", "area_percent_of_strongest": 5, "kinetic_energy_and_motion": "O 94%; stretches Ti–O"}, {"frequency_cm-1": 768, "symmetry": "A", "area_percent_of_strongest": 12, "kinetic_energy_and_motion": "O 92%; stretches Ti–O"}, {"frequency_cm-1": 797, "symmetry": "A", "area_percent_of_strongest": 41, "kinetic_energy_and_motion": "O 84%, Ti 16%; stretches Ti–O"}, {"frequency_cm-1": 829, "symmetry": "A", "area_percent_of_strongest": 5, "kinetic_energy_and_motion": "O 89%; stretches Ti–O"}, {"frequency_cm-1": 848, "symmetry": "A", "area_percent_of_strongest": 9, "kinetic_energy_and_motion": "O 93%; stretches Ti–O"}, {"frequency_cm-1": 868, "symmetry": "A", "area_percent_of_strongest": 14, "kinetic_energy_and_motion": "O 78%, Ti 22%; stretches Ti–O"}, {"frequency_cm-1": 910, "symmetry": "A", "area_percent_of_strongest": 100, "kinetic_energy_and_motion": "O 77%, Ti 23%; stretches Ti–O"}], "optical_modes_by_where_symmetry_allows_them": {"Raman and infrared": "120A"}, "mean_electronic_permittivity": 4.89}, "structure": {"cell": {"a": 7.789, "b": 7.837, "c": 9.935, "alpha": 76.2, "beta": 66.98, "gamma": 75.75}, "sites": [["Ba", "1a", 0, 0, 0], ["Ba", "1a", 0.209, 0.2, 0.4702], ["Ba", "1a", 0.4931, 0.9852, 0.9962], ["Ba", "1a", 0.7141, 0.2058, 0.4574], ["Ti", "1a", 0.1048, 0.3516, 0.1377], ["Ti", "1a", 0.1154, 0.8699, 0.3196], ["Ti", "1a", 0.236, 0.4556, 0.8053], ["Ti", "1a", 0.3656, 0.5852, 0.4659], ["Ti", "1a", 0.4566, 0.7777, 0.6848], ["Ti", "1a", 0.5772, 0.3563, 0.1315], ["Ti", "1a", 0.6135, 0.8746, 0.3278], ["Ti", "1a", 0.7197, 0.4558, 0.8031], ["Ti", "1a", 0.8381, 0.6148, 0.0128], ["Ti", "1a", 0.8631, 0.5858, 0.4669], ["Ti", "1a", 0.9629, 0.7726, 0.6771], ["O", "1a", 0.0705, 0.118, 0.2489], ["O", "1a", 0.0956, 0.5737, 0.9952], ["O", "1a", 0.0962, 0.6366, 0.4788], ["O", "1a", 0.2167, 0.2549, 0.9437], ["O", "1a", 0.2154, 0.8061, 0.1505], ["O", "1a", 0.2335, 0.7109, 0.6659], ["O", "1a", 0.3345, 0.379, 0.6189], ["O", "1a", 0.3398, 0.3243, 0.1497], ["O", "1a", 0.3536, 0.9089, 0.8194], ["O", "1a", 0.3615, 0.8374, 0.3512], ["O", "1a", 0.4626, 0.4457, 0.3235], ["O", "1a", 0.4698, 0.5142, 0.791], ["O", "1a", 0.4959, 0.9585, 0.5196], ["O", "1a", 0.6033, 0.6197, 0.4702], ["O", "1a", 0.6213, 0.1037, 0.2331], ["O", "1a", 0.6118, 0.5734, 0.9952], ["O", "1a", 0.7019, 0.2539, 0.9406], ["O", "1a", 0.7284, 0.7682, 0.1495], ["O", "1a", 0.7326, 0.7105, 0.6682], ["O", "1a", 0.8315, 0.3802, 0.1324], ["O", "1a", 0.8446, 0.3773, 0.6195], ["O", "1a", 0.8567, 0.8306, 0.3556], ["O", "1a", 0.8571, 0.8419, 0.8579], ["O", "1a", 0.9627, 0.5092, 0.8092], ["O", "1a", 0.9794, 0.4521, 0.3226], ["O", "1a", 0.9763, 0.9721, 0.5468]], "relaxed_in": "r²SCAN", "starting_structure": "a calculated one from the Materials Project"}, "ground_state": {"method": "r²SCAN", "program": "dft", "energy_above_hull_meV_per_atom": 23, "magnetic_order": "none"}, "notes_on_the_results": {"notes": ["The line at 585 cm⁻¹ is 74% as strong as the strongest, so the calculation's error could make them change places.", "In the vibration at 910 cm⁻¹, with the largest move of an atom taken as 0.1 Å, the first-order changes of length include −0.04 to +0.13 Å for Ti–O (1.69 to 2.03 Å long, and changing most at 1.69) and −0.05 to +0.01 Å for Ba–O (2.62 to 3.14 Å long, and changing most at 2.66).", "For the three strongest lines, the sites with at least 15% of the kinetic energy are: O5 (41%) and O9 (19%) in the A line at 910 cm⁻¹; O19 (19%) and O3 (17%) in the A line at 585 cm⁻¹; Ti6 (19%) in the A line at 154 cm⁻¹. An element's sites are numbered in the structure's order.", "Polar modes are given at their transverse frequencies, with only the Raman area that is scattered within about 15 cm⁻¹ of those. Their longitudinal and oblique waves scatter at other frequencies, up to 920 cm⁻¹, and are left out of the lines, the total and the shares.", "The remaining notes are on the crystal's structure and ground state.", "Learned potentials relaxed some other structures of this formula and put them higher, and DFT didn't calculate them, so one may still be lower."]}, "run_times": {"this_property": ["r²SCAN DFPT Γ-point phonons, permittivity and Born charges with their ground state (41 atoms, 18 k-points, further k-points of its own for the field's response): 5.0 min on 16 vCPUs (AMD EPYC).", "r²SCAN DFPT Raman tensors and χ⁽²⁾ with their ground state (41 atoms, 2×2×2 k-mesh, 48-point k-mesh for the density and further k-points of its own for the field's response): 9.1 min on 16 vCPUs (Intel Xeon).", "Together these used 3.8 vCPU-hours."]}}